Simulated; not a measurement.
{"formula": "Ba2BiAt", "space_group": "R-3m", "property": "refractive index and optical absorption", "method": {"name": "r²SCAN+rVV10 by independent particles, moved to HSE06's gap, without excitons, local fields, phonons or spin–orbit coupling", "program": "dft", "known_error": "In our tests on 54 crystals with direct gaps over 1.2 eV, it missed the refractive index measured below the gap by 3% on average, while Abbe numbers were about a quarter too high, and absorption near the edge was often only half the measured."}, "notes": ["If p, d or f levels of Bi and At form a band edge, spin–orbit coupling mixes them, which can brighten a weak or forbidden transition, though not one that parity forbids, and can shrink the spread between polarisations.", "The onsets share the error of HSE06's gap. In our tests on 56 compounds of Tl, Pb or Bi, HSE06 without spin–orbit coupling missed the measured gap by 0.5 eV on average, and was usually too wide.", "Coordinates of k are in the reciprocal axes of the conventional cell.", "The remaining notes are on the crystal's structure and ground state.", "Nearly all the compounds of At from which the hull is built are copies of like elements' compounds, so a missing competing phase is likelier than usual.", "Spin–orbit coupling, left out unless a result names it, is strong in At. In our r²SCAN tests it raised four astatides' formation energies by 0.2 eV per At atom, lowered KAtF₄'s by as much, and narrowed the astatides' gaps by up to 0.9 eV.", "The ground state's two gaps alone don't show whether spin–orbit coupling has inverted the bands.", "Without spin–orbit coupling, the gap in r²SCAN+rVV10 of a compound of Pb, Bi or Po can be far wider than the real one, as it is in PbTe and Bi₂Te₃.", "With spin–orbit coupling a gap in r²SCAN+rVV10 is usually too narrow, unless the bands are inverted, so it needn't be nearer the real one than the gap without."], "caution": "Some of these results are doubtful; see the notes after them.", "values": {"refractive_index_at_long_wavelengths": 2.63, "electronic_permittivity": 6.92, "refractive_index_at_589_nm": 3.09, "refractive_index_at_589_nm_by_polarisation": {"across c": 3.09, "along c": 3.1}, "birefringence_at_long_wavelengths": 0.036, "birefringence_at_589_nm": 0.006, "abbe_number": null, "onset_of_direct_absorption_at_1_per_μm_eV": 1.55, "onset_above_band_gap_eV": 0.11, "onset_of_direct_absorption_at_10_per_μm_eV": 1.93, "direct_absorption_at_589_nm_per_μm": 13, "efficiency_of_an_ideal_solar_cell_0.5_μm_thick_by_direct_absorption_percent": 28.3}, "structure": {"cell": {"a": 5.129, "c": 25.035}, "sites": [["Ba", "6c", 0, 0, 0.261], ["Bi", "3a", 0, 0, 0], ["At", "3b", 0, 0, 0.5]], "relaxed_in": "r²SCAN+rVV10", "starting_structure": "a guess, made by putting other elements into another crystal's structure, with its cell estimated from like compounds, by learned potentials and a fit to DFT's volumes"}, "ground_state": {"method": "r²SCAN+rVV10", "program": "dft", "energy_above_hull_meV_per_atom": 0, "magnetic_order": "none"}, "notes_on_the_results": {"notes": ["Every transition is moved up by 0.32 eV, which makes the least direct gap 1.54 eV, as in HSE06. The band gap in HSE06 is 1.44 eV, and without phonons nothing is absorbed between the two.", "The transition across r²SCAN+rVV10's least direct gap, at the zone-boundary point k = (0, 0.5, 1), is weak: its Kane energy 2|p|²/m is 0.60 eV, as a mean over polarisations (0.89 across c and 0.00 along c). The first transition at that point whose mean Kane energy is 1 eV or more lies 2.41 eV higher.", "Some polarisation reaches 1 per μm at 1.54 eV, and at 1.70 eV all of them do, a spread of 0.16 eV. By axis, it is first reached at 1.54 eV across c and 1.70 eV along c.", "Up to 9 eV, the mean ε₂, smoothed by 0.1 eV, has peaks of 4.9 at 2.4 eV, 7.3 at 3.3 eV, 7.8 at 5.4 eV and 5.0 at 6.4 eV.", "Light of 589 nm lies above the direct gap, so the index there is the real part of a complex one, which we haven't tested and which can change fast with the wavelength. The mean index doesn't rise from 656 nm to 486, where it is 3.14 and 2.75, so it has no Abbe number.", "Sunlight (AM1.5G) offers 31.3 mA/cm² above the band gap of 1.44 eV, of which a film 500 nm thick on a mirror, with no reflection at its front, absorbs 27.1 by direct transitions. With only the radiative loss of a perfect absorber with that gap, a film's efficiency would be 28.3%.", "Spin–orbit coupling, which is left out, narrows the least direct gap by 0.51 eV, and may move the onsets by as much. A solar cell's efficiency could be far from this one.", "Spin–orbit coupling may invert these bands, which would make this spectrum's edge false."]}, "run_times": {"this_property": ["HSE06 single point with band energies (4 atoms, 108 k-points, bands at 2 k-points): 25 s on 16 vCPUs (AMD EPYC).", "r²SCAN+rVV10 single point with independent-particle optics, 2 runs (4 atoms, 108 k-points): 17 s (1 k-point for the optics, 19 empty bands) and 3.4 min (42 empty bands, k·p interpolation between the k-points) on 4 vCPUs (AMD EPYC).", "Together these used 21 vCPU-minutes."]}}